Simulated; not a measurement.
{"formula": "AgAuO2", "space_group": "P2_1/c", "property": "band gap", "method": {"name": "HSE06, without phonons or spin–orbit coupling, but for the values that name the coupling", "program": "our DFT code", "known_error": "In our one test on a compound with trivalent Cu, Ag or Au, the mixed-valent AgO, HSE06's gap was a few tenths of an eV narrower than the measured one, though it often overstates other metals' gaps between d levels."}, "notes": ["HSE06's band edges were sought on its k-mesh, at points where the ground state's bands lie at or near their edges, and where its own levels pointed to a narrower gap. So a place that symmetry doesn't fix is usually taken from those bands, and is only rough.", "The change that spin–orbit coupling makes to the gap is from HSE06 made self-consistent with it.", "Coordinates of k are in the reciprocal axes of the conventional cell."], "caution": "The crystal's structure or ground state is in some doubt; see the notes after the results.", "values": {"band_gap_eV": 1.82, "gap_type": "indirect", "valence_top_at": "Γ", "conduction_bottom_at": "near k = (0.34, 0.01, −0.35)", "least_direct_gap_eV": 2.1, "least_direct_gap_at": "near k = (0.31, 0, −0.28)", "band_gap_with_spin_orbit_eV": 1.86, "least_direct_gap_with_spin_orbit_eV": 2.14}, "structure": {"cell": {"a": 5.663, "b": 3.852, "c": 5.478, "beta": 104.6}, "sites": [["Ag", "2a", 0, 0, 0], ["Au", "2d", 0.5, 0, 0.5], ["O", "4e", 0.3021, 0.2062, 0.7202]], "relaxed_in": "r²SCAN", "starting_structure": "a calculated one from the Materials Project"}, "ground_state": {"method": "r²SCAN", "program": "our DFT code", "energy_above_hull_meV_per_atom": 0, "band_gap_eV": 0.8, "band_gap_with_spin_orbit_eV": 0.83, "magnetic_order": "none"}, "notes_on_the_results": {"notes": ["In hindsight, the test on AgO probably shows no error of HSE06's.", "The remaining notes are on the crystal's structure and ground state.", "Only estimates put some other structures of this formula higher, so one may still be lower. They rest partly on a stored DFT result in VASP's r²SCAN, shifted by a fit to the scale of our DFT code's r²SCAN, and partly on a structure that a learned potential relaxed, and DFT didn't."]}, "run_times": {"this_property": ["Our DFT code, HSE06 single point with band energies, 2 runs (8 atoms): 9 s (45 k-points, bands at 2 k-points) and 14 s (147 k-points, bands at 5 k-points) on 16 vCPUs.", "Our DFT code, HSE06+SOC single point with band energies (8 atoms, 45 k-points, bands at 2 k-points): 64 s on 16 vCPUs (Intel Xeon).", "Together these used 23 vCPU-minutes."]}}